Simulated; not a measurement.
{"step": "SiF2CH3* → SiFCH3* + F*", "face": "NbSi₂(10-12)", "about": "Part of a network of reactions for the thermal atomic layer deposition of NbSi2 on itself. The slab was cut from the crystal at rev-vdW-DF2's lattice (a = 4.810, c = 6.607 Å), and is 7.6 Å thick, with its lowest 52% of atoms held and Si outermost. In rev-vdW-DF2 it had the lowest surface energy, by only 1 to 3%, of 24 endings of 6 low-index faces that aren't polar, each in its smallest cell, at chemical potentials midway between those of the film's equilibria with its two neighbouring solids. In rev-vdW-DF2's tests of this slab with Cl, CO and an adatom, a finer k-mesh than the energies' moved an energy of adsorption by up to 0.006 eV (0.5%), a wider cell (where the site was the same) by 0.01 eV (1.0%), and more held layers by 0.03 eV (2.5%), where the percentages are of those energies' mean size.", "method": "Plane-wave PAW DFT in our DFT code. rev-vdW-DF2 made the structures and vibrations, from starts that learned potentials proposed, and r²SCAN+rVV10, optB88-vdW and RPBE are single points on those structures. optB88-vdW is close kin to rev-vdW-DF2, so their agreement shows little, and RPBE has no dispersion, so it binds large fragments too weakly. A star marks what is adsorbed. Each fragment is alone in its cell on a clean face, where a film that grows is crowded and rough. Energies are electronic, with no zero-point energy unless they say so. The slab is Nb27Si60, with its lowest 45 atoms held, in a cell of 1.53 nm² by 25 Å, with a dipole correction. Its k-mesh is 2×2 shifted for structures and 3×3 shifted for energies, which are extrapolated from a Gaussian smearing of 0.2 eV. Each energy had a search for lower electronic states. rev-vdW-DF2's also tested for a magnet, and the other methods have spin only where it found one. Wavenumbers are with the slab held still, so by the reduced mass the stretch of a bond to one of its atoms is too low, by up to about half where that atom is much the lighter. Reactants and products are each at their lowest found, and apart, from runs that aren't among those timed here. Atoms count as bonded within 1.22 times the sum of their covalent radii plus 0.1 Å, and hollows of different stacking aren't told apart.", "search": "The learned potential PET-MAD began 18 scans and 40 guesses with the bonds half made, and refined the lowest, which it also tried at 24 other places. Another learned potential climbed from 32 copies of the lowest tops. DFT tried 4 of the lowest paths, and a lower one may exist. Moves between sites and conformers are taken to be faster than the step. One calculator jumped between all these structures, which is the likely cause of any warning on its trajectory's energy.", "known_errors": ["Against 15 barriers of small molecules on Ru, Rh, Ir and NiAl, derived from measurements (three are those of functionals that match molecular beams, one of them RPBE), the mean absolute error was 0.41 eV (46% of the mean size) in rev-vdW-DF2, 0.50 (55%) in r²SCAN+rVV10, 0.35 (39%) in optB88-vdW and 0.16 (18%) in RPBE. On average rev-vdW-DF2 put the 7 from the gas 0.56 eV (77%) too low, the 5 splittings on the surface 0.29 eV (31%) too low and the 3 recombinations 0.28 eV (22%) too high. In rev-vdW-DF2, 29 differences between them of over 0.2 eV (0.87 on average) were 58% off, and 86% had the right sign. So rev-vdW-DF2 missed our pass mark (0.2 eV and 25%, with differences under 50% off and 85% right in sign). RPBE met it. Trends between faces are barely tested. No measured case had a halogen, a precursor or a large ligand, or was on Mo or a silicide.", "A random 162 steps were searched again on PET-MAD alone, about three times as hard and from another seed. In rev-vdW-DF2 its top was over 0.1 eV lower (about 14% of a typical barrier) in 24, and that much higher in 11. Only 10 of the lower ones were converged saddles that lead to the products, and those were at most 0.5 eV lower.", "As a test of the program alone, VASP made r²SCAN+rVV10 single points on the same structures for 1099 steps of smaller fragments without spin. Its barriers differed from our DFT code's by a mean 0.004 eV (0.6% of their mean size), and by at most 0.03."], "outcome": "The top is a saddle that was converged on DFT's forces, with a negative curvature along its mode. DFT relaxations from its two sides gave the structures before and after it. Those could stop at 0.05 eV/Å, so either may be a shelf and no true minimum.", "top_above_the_reactants_eV": {"rev-vdW-DF2": 0.39, "r²SCAN+rVV10": 0.54, "optB88-vdW": 0.45, "RPBE": 0.55, "range": "0.16 eV, 33% of their mean size (0.15 eV without RPBE)"}, "reaction_energy_eV": {"rev-vdW-DF2": 0.2, "r²SCAN+rVV10": 0.25, "optB88-vdW": 0.27, "RPBE": 0.31, "range": "0.11 eV, 43% of their mean size (0.07 eV without RPBE)", "signs": "agree"}, "rates": {"about": "By transition-state theory, at kT/h over the highest in free energy of the top and the two sides, with no tunnelling, diffusion or count of equivalent paths. Where two fragments meet, a constant is per site, and is to be multiplied by both coverages. The adsorbate's atoms vibrate harmonically on a rigid slab, with imaginary modes and those under 50 cm⁻¹ raised to that, which understates the entropy of what is loosely bound.", "°C": [200, 300, 400], "forward": {"rev-vdW-DF2_zero_point_change_to_the_top_eV": -0.04, "rev-vdW-DF2_prefactor_over_the_top_at_300_°C_per_s": "3.0e+12", "log10_rate_constant_per_s": {"rev-vdW-DF2": [8.7, 9.4, 9.9], "r²SCAN+rVV10": [7.1, 8.1, 8.8], "optB88-vdW": [8.1, 8.9, 9.4], "RPBE": [7.0, 8.0, 8.7], "range": [1.7, 1.4, 1.2], "range_without_RPBE": [1.6, 1.3, 1.1]}}, "backward": {"rev-vdW-DF2_zero_point_change_to_the_top_eV": -0.01, "rev-vdW-DF2_prefactor_over_the_top_at_300_°C_per_s": "6.9e+12", "log10_rate_constant_per_s": {"rev-vdW-DF2": [10.9, 11.3, 11.5], "r²SCAN+rVV10": [9.9, 10.4, 10.8], "optB88-vdW": [11.0, 11.4, 11.6], "RPBE": [10.4, 10.9, 11.2], "range": [1.1, 1.0, 0.8], "range_without_RPBE": [1.1, 1.0, 0.8]}}}, "in_rev-vdW-DF2": {"apart": {"SiF2CH3*": "Si to 1 Si", "SiFCH3*": "Si to 1 Nb and 1 Si", "F*": "F to 1 Nb and 1 Si"}, "along_the_path": {"before": {"eV_against_the_top_on_the_structures_mesh": -0.07, "parting_Si5–F6_Å": 1.83, "bonded": "Si to 1 Nb and 1 Si; F to 1 Si"}, "top": {"eV_against_the_top_on_the_structures_mesh": 0.0, "parting_Si5–F6_Å": 2.31, "bonded": "Si to 1 Nb and 1 Si; F to 1 Si"}, "after": {"eV_against_the_top_on_the_structures_mesh": -0.05, "parting_Si5–F6_Å": 2.89, "bonded": "Si to 1 Nb and 1 Si; F to 1 Si"}}, "at_the_top": {"bonds_to_the_slab_Å": {"Si5–Nb(s)": [2.55], "Si5–Si(s)": [2.89], "F6–Si(s)": [1.71]}, "own_bonds_Å": {"C1–H2": 1.1, "C1–H3": 1.1, "C1–H4": 1.1, "C1–Si5": 1.87, "Si5–F7": 1.63}, "bader_charge_e": -0.81, "bader_charges_e": {"C1": -0.73, "H2": 0.04, "H3": 0.02, "H4": 0.03, "Si5": 1.58, "F6": -0.89, "F7": -0.88}, "work_function_eV": {"clean": 4.98, "with_it": 4.84}, "d_band_centre_of_the_bonded_atoms_when_clean_eV": 0.61, "largest_move_of_a_slab_atom_Å": 0.1, "wavenumbers_cm-1": "97i 54 70 91 93 144 167 184 222 315 485 688 716 754 804 1223 1387 1394 2941 3016 3047", "structure_Å": "C1 0.00 0.00 2.87; H2 0.15 0.83 3.58; H3 0.93 -0.58 2.77; H4 -0.78 -0.66 3.28; Si5 -0.59 0.69 1.23; F6 0.66 2.63 1.34; F7 -1.86 1.60 1.71; Nb(s) -0.02 0.21 -1.20; Si(s) -2.38 -0.92 -0.37; Si(s) 0.85 2.74 -0.36"}}, "run_times": ["a search for a fragment's poses with the learned potential PET-MAD (94 atoms): 488 s on 16 vCPUs (AMD EPYC).", "a search for a step's saddles with the learned potential PET-MAD (94 atoms): 1,785 s on 16 vCPUs (Intel Xeon).", "rev-vdW-DF2 search for a saddle and its ends in our DFT code, with the learned potential PET-MAD choosing the steps, 2 runs (94 atoms): 313 to 686 s each on 16 vCPUs (AMD EPYC).", "rev-vdW-DF2 relaxation of a slab in our DFT code (87 atoms): 33 s on 16 vCPUs (AMD EPYC).", "rev-vdW-DF2 single point on a slab in our DFT code, with a search for lower electronic states, 3 runs (87 to 94 atoms): 16 to 396 s each on 16 vCPUs (AMD EPYC, Intel Xeon).", "r²SCAN+rVV10 single point on a slab in our DFT code, with a search for lower electronic states, 2 runs (87 to 94 atoms): 89 to 256 s each on 16 vCPUs (AMD EPYC, Intel Xeon).", "optB88-vdW single point on a slab in our DFT code, with a search for lower electronic states, 2 runs (87 to 94 atoms): 48 to 66 s each on 16 vCPUs (AMD EPYC).", "RPBE single point on a slab in our DFT code, with a search for lower electronic states, 2 runs (87 to 94 atoms): 24 to 80 s each on 16 vCPUs (AMD EPYC, Intel Xeon).", "searches for saddles and their ends with a learned potential, and not DFT (94 atoms): 7 s on one shared H100.", "rev-vdW-DF2 force constants of an adsorbate by finite differences in our DFT code, 2 runs (94 atoms): 382 to 602 s each on 16 vCPUs (AMD EPYC, Intel Xeon)."]}